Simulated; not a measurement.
{"material": "Al₀.₁₂₅Ga₀.₈₇₅As/Ge on GaAs(110)", "family": "junctions between semiconductors of different families", "design": {"substrate": "GaAs", "face": "110", "first": "Al0.125Ga0.875As", "second": "Ge"}, "junction": "Al₀.₁₂₅Ga₀.₈₇₅As/Ge on GaAs(110)", "substrate": "GaAs", "face": "110", "method": "VASP. Each layer is strained to the substrate's lattice and relaxed in r²SCAN+rVV10. Its band edges are HSE06's, plus the shift that spin–orbit coupling gives the valence edge in r²SCAN. A superlattice of the two, relaxed in r²SCAN, lines them up. An alloy's conduction edge is the centre of its lowest unfolded valley. Its valence edge comes from the centre of its cell's three top levels, split again by the standard three-band formula, with its parents' calculated splitting under this strain and the cell's own strength of spin–orbit coupling.", "check_against_measurements": {"summary": "Against 14 measured junctions between families, the barrier for holes missed by 0.38 eV on average and by up to 0.75. Ten have germanium or its tin alloy as one side, six of them from one laboratory, and all ten steps came out too large in size. Only two join a III–V to a II–VI, and both came out about 0.2 eV too small. The other two, with silicon and copper chloride, came out 0.6 eV too small, and silicon-rich layers were left out of these rules after that was seen. Ten were measured on (001), where the offset depends on the interface's make-up, and all were calculated on (110). Barriers for electrons missed by 0.34 on average, their changes were no better than predicting none, and the gaps weren't scored.", "properties": {"barrier for holes": {"bar": "missed, with values 0.38 eV off on average against a bar of 0.34, though its error in a change is 0.17 where predicting no change has 0.49", "least_change_taken_as_resolved": "0.65 eV"}}, "failed": {"barrier for electrons": "an error in a change of 0.34 eV, against a bar of 0.17 and 0.33 for predicting no change"}}, "limits": "The atoms are at rest and the interfaces abrupt. Each layer is taken as coherent and uniform, whether or not it could be grown so. This method's gaps are mostly too small, by up to about 0.3 eV in cubic III–V compounds, 0.5 in cubic II–VI ones and 0.9 in ZnO, so it can close a narrow gap that is really open. Real interfaces between families mix and dope each other, which is left out. Against the centre of the top levels in cells of 256 atoms, in r²SCAN without spin–orbit coupling, an alloy's valence edge was mostly within 0.04 eV, but up to 0.12 too low in alloys of very unlike anions, whose highest, partly localised level lay up to 0.18 above it. The small cell also mixes the valleys, so the conduction edge can lie 0.3 eV above the cell's lowest level, and is then uncertain by about 0.1.", "definition": "A barrier is the step in energy that a carrier meets in passing from the first layer into the second, as the mean of the superlattice's two interfaces. For electrons it is the second layer's conduction edge less the first's, and for holes the first layer's valence edge less the second's.", "barriers_eV": {"HSE06": {"electrons": -0.055, "holes": -0.685}, "HSE06 with spin–orbit coupling": {"electrons": -0.055, "holes": -0.674}}, "alignment_as_calculated": "of type I, with both carriers in the second layer, though its smaller barrier is near enough to zero for the method's error to change the type", "first_layer": {"material": "Al0.125Ga0.875As", "cell": "one special quasirandom structure of 32 atoms", "unstrained_a_by_Vegards_law_A": 5.653, "mean_strain_in_plane_percent": -0.04, "strain_along_growth_axis_percent": -0.03, "mean_tensile_stress_in_plane_GPa": -0.1, "mean_bond_lengths_A": {"Al–As": 2.446, "Ga–As": 2.447}, "band_gap_eV": {"HSE06": 1.547, "HSE06 with spin–orbit coupling": 1.441}, "HSE06_valleys_above_conduction_edge_eV": {"Γ": [0.0], "L": [0.31, 0.31, 0.31, 0.31], "Δ": [0.5, 0.49, 0.49], "X": [0.51, 0.51, 0.51]}, "splitting_of_top_two_valence_bands_from_its_parents_under_this_strain_eV": 0.003, "small_cells_own_highest_level_above_the_valence_edge_eV": -0.001, "structure_before_relaxing": {"cell_A": [[7.992, 0.0, 0.0], [0.0, 11.302, 0.0], [0.0, 0.0, 7.996]], "symbols": ["Al", "As", "Ga", "As", "Ga", "As", "Al", "As", "Ga", "As", "Ga", "As", "Ga", "As", "Ga", "As", "Ga", "As", "Ga", "As", "Ga", "As", "Ga", "As", "Ga", "As", "Ga", "As", "Ga", "As", "Ga", "As"], "positions_A": [[0.0, 0.0, 1.0], [0.0, 1.413, 2.999], [1.998, 2.826, 2.999], [1.998, 4.238, 1.0], [0.0, 0.0, 4.998], [0.0, 1.413, 6.997], [1.998, 2.826, 6.997], [1.998, 4.238, 4.998], [0.0, 5.651, 1.0], [0.0, 7.064, 2.999], [1.998, 8.476, 2.999], [1.998, 9.889, 1.0], [0.0, 5.651, 4.998], [0.0, 7.064, 6.997], [1.998, 8.476, 6.997], [1.998, 9.889, 4.998], [3.996, 0.0, 1.0], [3.996, 1.413, 2.999], [5.994, 2.826, 2.999], [5.994, 4.238, 1.0], [3.996, 0.0, 4.998], [3.996, 1.413, 6.997], [5.994, 2.826, 6.997], [5.994, 4.238, 4.998], [3.996, 5.651, 1.0], [3.996, 7.064, 2.999], [5.994, 8.476, 2.999], [5.994, 9.889, 1.0], [3.996, 5.651, 4.998], [3.996, 7.064, 6.997], [5.994, 8.476, 6.997], [5.994, 9.889, 4.998]]}, "structure_after_relaxing": {"cell_A": [[7.992, 0.0, 0.0], [0.0, 11.302, 0.0], [0.0, 0.0, 7.993]], "symbols": ["Al", "As", "Ga", "As", "Ga", "As", "Al", "As", "Ga", "As", "Ga", "As", "Ga", "As", "Ga", "As", "Ga", "As", "Ga", "As", "Ga", "As", "Ga", "As", "Ga", "As", "Ga", "As", "Ga", "As", "Ga", "As"], "positions_A": [[-0.002, -0.001, 0.998], [0.0, 1.413, 2.996], [1.998, 2.829, 2.999], [1.998, 4.238, 0.998], [-0.001, 0.0, 4.995], [0.001, 1.413, 6.994], [1.997, 2.827, 6.992], [1.999, 4.24, 4.997], [0.0, 5.652, 1.001], [-0.001, 7.065, 2.997], [2.0, 8.475, 2.997], [1.996, 9.89, 0.999], [0.0, 5.652, 4.994], [-0.0, 7.064, 6.993], [2.0, 8.475, 6.994], [1.998, 9.889, 4.995], [3.997, -0.004, 0.999], [3.996, 1.413, 2.997], [5.994, 2.827, 2.999], [5.994, 4.238, 0.999], [3.998, -0.001, 4.996], [3.994, 1.413, 6.994], [5.993, 2.825, 6.992], [5.993, 4.24, 4.996], [3.996, 5.652, 1.001], [3.997, 7.064, 2.998], [5.992, 8.475, 2.997], [5.995, 9.888, 1.0], [3.996, 5.652, 4.994], [3.996, 7.062, 6.992], [5.992, 8.475, 6.994], [5.994, 9.888, 4.994]]}}, "second_layer": {"material": "Ge", "cell": "four atoms", "unstrained_a_by_Vegards_law_A": 5.65, "mean_strain_in_plane_percent": 0.02, "strain_along_growth_axis_percent": 0.04, "mean_tensile_stress_in_plane_GPa": -0.0, "mean_bond_lengths_A": {"Ge–Ge": 2.447}, "band_gap_eV": {"HSE06": 0.806, "HSE06 with spin–orbit coupling": 0.711}, "HSE06_valleys_above_conduction_edge_eV": {"L": [0.0, 0.0, -0.0, -0.0], "Γ": [0.08], "Δ": [0.24, 0.24, 0.24], "X": [0.44, 0.44, 0.44]}, "r2SCAN_splitting_of_top_two_valence_bands_eV": 0.002, "structure_before_relaxing": {"cell_A": [[3.996, 0.0, 0.0], [0.0, 5.651, 0.0], [0.0, 0.0, 3.995]], "symbols": ["Ge", "Ge", "Ge", "Ge"], "positions_A": [[0.0, 0.0, 0.999], [0.0, 1.413, 2.996], [1.998, 2.826, 2.996], [1.998, 4.238, 0.999]]}, "structure_after_relaxing": {"cell_A": [[3.996, 0.0, 0.0], [0.0, 5.651, 0.0], [0.0, 0.0, 3.997]], "symbols": ["Ge", "Ge", "Ge", "Ge"], "positions_A": [[0.0, 0.0, 0.999], [-0.0, 1.413, 2.998], [1.998, 2.826, 2.998], [1.998, 4.238, 0.999]]}}, "superlattice_before_relaxing": {"cell_A": [[7.992, 0.0, 0.0], [0.0, 11.302, 0.0], [0.0, 0.0, 31.972]], "symbols": ["Al", "As", "Ga", "As", "Ga", "As", "Al", "As", "Ga", "As", "Ga", "As", "Ga", "As", "Ga", "As", "Ga", "As", "Ga", "As", "Ga", "As", "Ga", "As", "Ga", "As", "Ga", "As", "Ga", "As", "Ga", "As", "Al", "As", "Ga", "As", "Ga", "As", "Al", "As", "Ga", "As", "Ga", "As", "Ga", "As", "Ga", "As", "Ga", "As", "Ga", "As", "Ga", "As", "Ga", "As", "Ga", "As", "Ga", "As", "Ga", "As", "Ga", "As", "Ge", "Ge", "Ge", "Ge", "Ge", "Ge", "Ge", "Ge", "Ge", "Ge", "Ge", "Ge", "Ge", "Ge", "Ge", "Ge", "Ge", "Ge", "Ge", "Ge", "Ge", "Ge", "Ge", "Ge", "Ge", "Ge", "Ge", "Ge", "Ge", "Ge", "Ge", "Ge", "Ge", "Ge", "Ge", "Ge", "Ge", "Ge", "Ge", "Ge", "Ge", "Ge", "Ge", "Ge", "Ge", "Ge", "Ge", "Ge", "Ge", "Ge", "Ge", "Ge", "Ge", "Ge", "Ge", "Ge", "Ge", "Ge", "Ge", "Ge", "Ge", "Ge", "Ge", "Ge"], "positions_A": [[7.99, 11.301, 0.998], [0.0, 1.413, 2.996], [1.998, 2.829, 2.999], [1.998, 4.238, 0.998], [7.99, 0.0, 4.995], [0.001, 1.413, 6.994], [1.997, 2.827, 6.992], [1.999, 4.24, 4.997], [0.0, 5.652, 1.001], [7.991, 7.065, 2.997], [2.0, 8.475, 2.997], [1.996, 9.89, 0.999], [0.0, 5.652, 4.994], [7.992, 7.064, 6.993], [2.0, 8.475, 6.994], [1.998, 9.889, 4.995], [3.997, 11.298, 0.999], [3.996, 1.413, 2.997], [5.994, 2.827, 2.999], [5.994, 4.238, 0.999], [3.998, 11.301, 4.996], [3.994, 1.413, 6.994], [5.993, 2.825, 6.992], [5.993, 4.24, 4.996], [3.996, 5.652, 1.001], [3.997, 7.064, 2.998], [5.992, 8.475, 2.997], [5.995, 9.888, 1.0], [3.996, 5.652, 4.994], [3.996, 7.062, 6.992], [5.992, 8.475, 6.994], [5.994, 9.888, 4.994], [7.99, 11.301, 8.991], [0.0, 1.413, 10.988], [1.998, 2.829, 10.991], [1.998, 4.238, 8.99], [7.99, 0.0, 12.987], [0.001, 1.413, 14.987], [1.997, 2.827, 14.984], [1.999, 4.24, 12.989], [0.0, 5.652, 8.993], [7.991, 7.065, 10.99], [2.0, 8.475, 10.989], [1.996, 9.89, 8.992], [0.0, 5.652, 12.986], [7.992, 7.064, 14.986], [2.0, 8.475, 14.986], [1.998, 9.889, 12.988], [3.997, 11.298, 8.992], [3.996, 1.413, 10.99], [5.994, 2.827, 10.992], [5.994, 4.238, 8.992], [3.998, 11.301, 12.988], [3.994, 1.413, 14.986], [5.993, 2.825, 14.985], [5.993, 4.24, 12.988], [3.996, 5.652, 8.993], [3.997, 7.064, 10.991], [5.992, 8.475, 10.99], [5.995, 9.888, 8.993], [3.996, 5.652, 12.986], [3.996, 7.062, 14.985], [5.992, 8.475, 14.986], [5.994, 9.888, 12.987], [0.0, 0.0, 16.984], [0.0, 1.413, 18.983], [1.998, 2.826, 18.983], [1.998, 4.238, 16.984], [0.0, 0.0, 20.981], [0.0, 1.413, 22.98], [1.998, 2.826, 22.98], [1.998, 4.238, 20.981], [0.0, 0.0, 24.978], [0.0, 1.413, 26.976], [1.998, 2.826, 26.976], [1.998, 4.238, 24.978], [0.0, 0.0, 28.975], [0.0, 1.413, 30.973], [1.998, 2.826, 30.973], [1.998, 4.238, 28.975], [0.0, 5.651, 16.984], [0.0, 7.064, 18.983], [1.998, 8.477, 18.983], [1.998, 9.889, 16.984], [0.0, 5.651, 20.981], [0.0, 7.064, 22.98], [1.998, 8.477, 22.98], [1.998, 9.889, 20.981], [0.0, 5.651, 24.978], [0.0, 7.064, 26.976], [1.998, 8.477, 26.976], [1.998, 9.889, 24.978], [0.0, 5.651, 28.975], [0.0, 7.064, 30.973], [1.998, 8.477, 30.973], [1.998, 9.889, 28.975], [3.996, 0.0, 16.984], [3.996, 1.413, 18.983], [5.994, 2.826, 18.983], [5.994, 4.238, 16.984], [3.996, 0.0, 20.981], [3.996, 1.413, 22.98], [5.994, 2.826, 22.98], [5.994, 4.238, 20.981], [3.996, 0.0, 24.978], [3.996, 1.413, 26.976], [5.994, 2.826, 26.976], [5.994, 4.238, 24.978], [3.996, 0.0, 28.975], [3.996, 1.413, 30.973], [5.994, 2.826, 30.973], [5.994, 4.238, 28.975], [3.996, 5.651, 16.984], [3.996, 7.064, 18.983], [5.994, 8.477, 18.983], [5.994, 9.889, 16.984], [3.996, 5.651, 20.981], [3.996, 7.064, 22.98], [5.994, 8.477, 22.98], [5.994, 9.889, 20.981], [3.996, 5.651, 24.978], [3.996, 7.064, 26.976], [5.994, 8.477, 26.976], [5.994, 9.889, 24.978], [3.996, 5.651, 28.975], [3.996, 7.064, 30.973], [5.994, 8.477, 30.973], [5.994, 9.889, 28.975]]}, "superlattice_after_relaxing": {"cell_A": [[7.992, 0.0, 0.0], [0.0, 11.302, 0.0], [0.0, 0.0, 31.972]], "symbols": ["Al", "As", "Ga", "As", "Ga", "As", "Al", "As", "Ga", "As", "Ga", "As", "Ga", "As", "Ga", "As", "Ga", "As", "Ga", "As", "Ga", "As", "Ga", "As", "Ga", "As", "Ga", "As", "Ga", "As", "Ga", "As", "Al", "As", "Ga", "As", "Ga", "As", "Al", "As", "Ga", "As", "Ga", "As", "Ga", "As", "Ga", "As", "Ga", "As", "Ga", "As", "Ga", "As", "Ga", "As", "Ga", "As", "Ga", "As", "Ga", "As", "Ga", "As", "Ge", "Ge", "Ge", "Ge", "Ge", "Ge", "Ge", "Ge", "Ge", "Ge", "Ge", "Ge", "Ge", "Ge", "Ge", "Ge", "Ge", "Ge", "Ge", "Ge", "Ge", "Ge", "Ge", "Ge", "Ge", "Ge", "Ge", "Ge", "Ge", "Ge", "Ge", "Ge", "Ge", "Ge", "Ge", "Ge", "Ge", "Ge", "Ge", "Ge", "Ge", "Ge", "Ge", "Ge", "Ge", "Ge", "Ge", "Ge", "Ge", "Ge", "Ge", "Ge", "Ge", "Ge", "Ge", "Ge", "Ge", "Ge", "Ge", "Ge", "Ge", "Ge", "Ge", "Ge"], "positions_A": [[7.992, 11.259, 1.002], [0.0, 1.332, 3.021], [2.0, 2.742, 2.998], [1.998, 4.195, 1.018], [7.991, -0.075, 5.014], [0.002, 1.341, 7.006], [1.997, 2.751, 6.986], [1.999, 4.164, 4.991], [-0.0, 5.627, 0.973], [7.991, 6.98, 3.014], [2.001, 8.386, 3.004], [2.003, 9.841, 1.024], [0.0, 5.577, 5.008], [7.992, 6.99, 7.003], [2.0, 8.4, 6.99], [1.999, 9.814, 4.993], [3.996, 11.28, 0.972], [3.996, 1.329, 3.015], [5.992, 2.741, 3.0], [5.994, 4.195, 1.019], [3.998, 11.226, 5.01], [3.993, 1.34, 7.002], [5.993, 2.75, 6.987], [5.993, 4.165, 4.991], [3.996, 5.626, 0.971], [3.997, 6.977, 3.015], [5.991, 8.386, 3.003], [5.989, 9.842, 1.023], [3.996, 5.576, 5.009], [3.996, 6.988, 7.002], [5.992, 8.4, 6.99], [5.994, 9.813, 4.992], [7.99, 11.227, 8.995], [-0.0, 1.337, 10.992], [1.998, 2.753, 10.972], [1.998, 4.165, 8.978], [7.989, -0.09, 12.982], [-0.005, 1.364, 14.963], [1.998, 2.782, 14.983], [1.998, 4.158, 12.965], [-0.0, 5.577, 8.998], [7.991, 6.99, 10.993], [1.999, 8.4, 10.975], [1.995, 9.816, 8.983], [-0.002, 5.567, 12.984], [7.992, 7.021, 14.966], [1.998, 8.453, 15.012], [1.998, 9.805, 12.971], [3.997, 11.222, 8.995], [3.996, 1.338, 10.991], [5.994, 2.751, 10.977], [5.994, 4.164, 8.982], [3.998, 11.211, 12.98], [4.001, 1.364, 14.961], [5.994, 2.803, 15.013], [5.993, 4.155, 12.971], [3.996, 5.577, 8.999], [3.996, 6.989, 10.995], [5.992, 8.399, 10.975], [5.996, 9.815, 8.984], [3.998, 5.567, 12.986], [3.996, 7.021, 14.966], [5.994, 8.452, 15.014], [5.994, 9.801, 12.97], [-0.001, 0.023, 17.02], [0.002, 1.504, 18.976], [1.998, 2.922, 18.986], [1.998, 4.262, 16.946], [0.001, 0.079, 20.971], [0.0, 1.49, 22.972], [1.998, 2.904, 22.987], [1.998, 4.316, 20.99], [0.0, 0.078, 24.971], [0.0, 1.49, 26.967], [1.998, 2.904, 26.986], [1.998, 4.315, 24.986], [0.0, 0.096, 28.971], [0.0, 1.437, 31.011], [1.994, 2.85, 30.937], [1.999, 4.328, 28.982], [0.004, 5.675, 17.02], [-0.001, 7.153, 18.976], [1.998, 8.565, 18.989], [1.998, 9.917, 16.956], [0.0, 5.729, 20.972], [-0.0, 7.14, 22.973], [1.998, 8.554, 22.986], [1.998, 9.967, 20.989], [-0.0, 5.728, 24.972], [0.0, 7.142, 26.969], [1.997, 8.556, 26.986], [1.998, 9.966, 24.985], [0.0, 5.74, 28.968], [0.0, 7.091, 31.002], [1.999, 8.5, 30.938], [1.996, 9.981, 28.982], [3.997, 0.024, 17.02], [3.994, 1.504, 18.976], [5.994, 2.915, 18.988], [5.994, 4.27, 16.957], [3.995, 0.079, 20.972], [3.996, 1.49, 22.973], [5.994, 2.903, 22.986], [5.994, 4.316, 20.989], [3.996, 0.077, 24.972], [3.996, 1.49, 26.969], [5.994, 2.903, 26.986], [5.994, 4.315, 24.985], [3.996, 0.089, 28.97], [3.996, 1.444, 31.001], [5.998, 2.85, 30.937], [5.993, 4.328, 28.982], [3.992, 5.675, 17.021], [3.997, 7.154, 18.976], [5.994, 8.566, 18.992], [5.994, 9.916, 16.958], [3.996, 5.729, 20.972], [3.996, 7.141, 22.973], [5.994, 8.554, 22.986], [5.994, 9.969, 20.991], [3.996, 5.729, 24.972], [3.996, 7.144, 26.967], [5.994, 8.556, 26.986], [5.994, 9.967, 24.985], [3.996, 5.741, 28.966], [3.996, 7.09, 30.999], [5.993, 8.5, 30.938], [5.996, 9.981, 28.982]]}, "run_times": ["r²SCAN+rVV10 relaxation of a strained layer in VASP, 2 runs (4 to 32 atoms): 121 to 557 s each on 16 vCPUs (AMD EPYC).", "r²SCAN and HSE06 levels of a strained layer in VASP, 2 runs (4 to 32 atoms): 413 to 2,355 s each on 16 vCPUs (AMD EPYC).", "r²SCAN levels of a strained layer, without and with spin–orbit coupling, in VASP, 2 runs (4 to 32 atoms): 45 to 501 s each on 16 vCPUs (AMD EPYC).", "r²SCAN relaxation of the superlattice in VASP (128 atoms): 1,392 s on 60 vCPUs (Intel Xeon)."]}